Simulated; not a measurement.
{"formula": "AgGaSeS", "space_group": "Cc", "property": "dielectric response", "method": {"name": "r²SCAN perturbation theory, at 0 K", "program": "dft"}, "notes": ["In our tests on crystals that have gaps under 1.5 eV and no Pb or Bi, the electronic permittivity was up to 40% off.", "The indices and the reflectance, at normal incidence, hold well below the gap and above the vibrations, and the polarisability is by Clausius and Mossotti's relation. A single permittivity is a mean over directions, and the single index and the reflectance follow from the mean electronic permittivity. The principal indices are listed lowest first, and the birefringence is their spread.", "Tensors have x along a and y in the plane of a and b, and a Born tensor is that of the atom at its site's listed position, with a row for each direction of the field.", "The listed frequencies are harmonic, at Γ and transverse, with each degenerate set given once. Stability away from Γ wasn't calculated.", "The static permittivity is for a cell that keeps its shape, so it leaves out any part from a piezoelectric strain.", "The remaining notes are on the crystal's structure and ground state.", "r²SCAN puts Cu's and Ag's filled d levels too high, so such a compound's gap is typically 0.6 to 1.1 eV too narrow, and can close."], "caution": "Some of these results are doubtful; see the notes after them.", "values": {"static_permittivity": 9.86, "electronic_permittivity": 6.93, "ionic_permittivity": 2.93, "refractive_index": 2.63, "principal_refractive_indices": [2.584, 2.649, 2.665], "birefringence": 0.081, "reflectance_below_the_gap": 0.202, "electronic_polarisability_Å3_per_formula_unit": 14.6, "static_permittivity_tensor": [[9.75, 0, 0.21], [0, 9.97, 0], [0.21, 0, 9.86]], "electronic_permittivity_tensor": [[7.02, 0, 0.17], [0, 7.01, 0], [0.17, 0, 6.76]], "born_charges_e": [{"site": "Ag", "mean": 1.12, "tensor": [[1.22, 0.06, -0.01], [-0.09, 1.2, -0.06], [-0.01, -0.03, 0.95]]}, {"site": "Ga", "mean": 2.75, "tensor": [[2.7, -0.29, 0.04], [0.29, 2.71, 0.04], [0.04, -0.08, 2.84]]}, {"site": "Se", "mean": -1.79, "tensor": [[-1.84, 0.25, -0.57], [0.2, -1.83, 0.49], [-0.5, 0.39, -1.71]]}, {"site": "S", "mean": -2.08, "tensor": [[-2.08, -0.23, 0.54], [-0.29, -2.08, 0.62], [0.47, 0.6, -2.09]]}], "infrared_active_frequencies_cm-1": [29, 33, 55, 60, 89, 89, 134, 137, 146, 154, 178, 210, 217, 227, 231, 242, 247, 301, 315, 344, 346], "permittivity_that_each_adds": [0.06, 0.05, 0.05, 0.0, 0.05, 0.07, 0.12, 0.1, 0.37, 0.04, 0.0, 0.02, 0.51, 0.0, 0.23, 0.12, 0.25, 0.24, 0.21, 0.34, 0.1], "other_optical_frequencies_cm-1": [], "highest_polar_longitudinal_frequency_cm-1": 374}, "structure": {"cell": {"a": 8.315, "b": 8.338, "c": 6.71, "beta": 127.41}, "sites": [["Ag", "4a", 0, 0.1449, 0], ["Ga", "4a", 0.0147, 0.3787, 0.5024], ["Se", "4a", 0.1504, 0.1361, 0.746], ["S", "4a", 0.1206, 0.3995, 0.2571]], "relaxed_in": "r²SCAN", "starting_structure": "a calculated one from the Materials Project"}, "ground_state": {"method": "r²SCAN", "program": "dft", "energy_above_hull_meV_per_atom": 3, "magnetic_order": "none"}, "notes_on_the_results": {"notes": ["The k-mesh may be coarse for the vibrations. It wasn't refined further, since a small error in their forces would change the static permittivity by under 4%.", "The least direct gap is only 1.20 eV in r²SCAN, whose gaps are usually too narrow, so the electronic permittivity and the figures that follow from it may be too large. In our tests r²SCAN's ε∞ was 7% above measurement in GaAs, but 29% in Cu₂O, whose band edge has d states.", "Of the 2.93 that the ions add to the mean permittivity, 0.51 comes from the vibration at 217 cm⁻¹ (kinetic energy 70% S, 15% Ga and 11% Ag), 0.37 from that at 146 cm⁻¹ (70% Se, 19% Ag and 10% Ga) and 0.34 from that at 344 cm⁻¹ (80% S and 19% Ga). The lowest vibration that adds 0.1 or more is at 134 cm⁻¹ (40% Se, 37% Ga and 22% Ag), and adds 0.12. The polar vibrations' mean frequency, weighted by what each adds and taken over inverse squares, is 143 cm⁻¹. That leaves out those under 33 cm⁻¹, which together add only 0.06.", "The lowest optical vibration's kinetic energy is 73% Ag and 16% Se, and the highest one's 89% S and 10% Ga."], "on_the_method": {"known_error": "In our tests against measurements, in r²SCAN, electronic permittivities over 5, in transition metals' compounds, were typically 16% too high (12 crystals), and static ones under 20 in those compounds were 13% off (10, mostly measured at room temperature)."}}, "run_times": {"this_property": ["r²SCAN DFPT Γ-point phonons, permittivity and Born charges with their ground state (8 atoms, 120 k-points, 420-point k-mesh for the density and further k-points of its own for the field's response): 7 s on one H100 GPU."]}}